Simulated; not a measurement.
{"formula": "La4BiSb2P", "space_group": "P2/m", "property": "electric field gradients and quadrupole couplings", "method": {"name": "r²SCAN+rVV10", "program": "dft", "known_error": "In our tests on 74 crystals, 83 quadrupole couplings of various elements lay typically 10% from the measured ones, and within 25% four times in five, though small ones can be far off."}, "notes": ["The gradients are for atoms at rest. Vzz is the tensor's principal value of largest size. A coupling is the size of eQVzz/h, for the isotope's tabulated quadrupole moment Q (Stone, IAEA, INDC(NDS)-0833, 2021, and for Bi arXiv:2503.19488). A site's number counts its element's sites in the structure's order. The gradients are calculated with harder PAW data than usual, which can change the gradients at elements other than Bi by about a tenth.", "Spin–orbit coupling is left out, which can move the gradients at and beside Bi and Sb. In our tests it moved some heavy elements' by next to nothing, and Bi's in Bi₂Se₃ by over half."], "caution": "Some of these results are doubtful; see the notes after them.", "structure": {"cell": {"a": 7.883, "b": 4.543, "c": 7.898, "beta": 109.38}, "sites": [["La", "2m", 0.2379, 0, 0.7354], ["La", "2n", 0.2453, 0.5, 0.26], ["Bi", "1a", 0, 0, 0], ["Sb", "1e", 0.5, 0.5, 0], ["Sb", "1g", 0.5, 0, 0.5], ["P", "1f", 0, 0.5, 0.5]], "relaxed_in": "r²SCAN+rVV10", "starting_structure": "a calculated one from the Alexandria database"}, "values": {"sites": {"La1": {"Vzz_1e21_V_per_m2": 0.53, "asymmetry": 0.94, "isotope": "139La", "quadrupole_coupling_size_MHz": 2.66, "highest_NQR_line_MHz": 0.517}, "La2": {"Vzz_1e21_V_per_m2": 0.58, "asymmetry": 0.16, "isotope": "139La", "quadrupole_coupling_size_MHz": 2.89, "highest_NQR_line_MHz": 0.619}, "Bi": {"Vzz_1e21_V_per_m2": -1.67, "asymmetry": 0.74, "Vzz_axis": "towards a neighbouring La", "isotope": "209Bi", "quadrupole_coupling_size_MHz": 17.0, "highest_NQR_line_MHz": 2.71}, "Sb1": {"Vzz_1e21_V_per_m2": 1.02, "asymmetry": 0.13, "isotope": "121Sb", "quadrupole_coupling_size_MHz": 13.4, "highest_NQR_line_MHz": 4.01}, "Sb2": {"Vzz_1e21_V_per_m2": -0.86, "asymmetry": 0.39, "isotope": "121Sb", "quadrupole_coupling_size_MHz": 11.3, "highest_NQR_line_MHz": 3.29}, "P": {"Vzz_1e21_V_per_m2": -0.28, "asymmetry": 0.6}}}, "ground_state": {"method": "r²SCAN+rVV10", "program": "dft", "energy_above_hull_meV_per_atom": 45, "magnetic_order": "none"}, "notes_on_the_results": {"notes": ["By Löwdin's projections, Bi's p orbital along the axis of Vzz holds 1.28 electrons, and the two across it 1.27 each on average. These counts move charge from anions to cations, so they compare only between sites with like neighbours, and to about 0.03 electron. In our tests an imbalance of under 0.2 electron followed the gradient poorly.", "At La1, La2, Sb1, Sb2 and P, a coarser mesh of k-points may change the gradient by up to a quarter, or by 0.04 × 10²¹ V/m² where it is small.", "Where the asymmetry is near 1, Vzz's sign and axis say little.", "The remaining notes are on the crystal's structure and ground state.", "Spin–orbit coupling takes the ground state's density of states at the Fermi level from 0.07 to 0.09 per eV per atom."]}, "run_times": {"this_property": ["r²SCAN+rVV10 single point with electric field gradients, 2 runs (8 atoms, 800 eV cutoff): 54 s (686 k-points) and 1.7 min (1,458 k-points) on 16 vCPUs (AMD EPYC).", "r²SCAN+rVV10 single point (8 atoms, 336 k-points): 23 s on 16 vCPUs (AMD EPYC).", "Together these used 48 vCPU-minutes."]}}